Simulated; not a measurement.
{"formula": "HfSnSi2O7", "space_group": "C2", "property": "Bader charges", "method": {"name": "r²SCAN, with Bader's analysis of the density", "program": "our DFT code", "known_error": "In our tests on over 100 crystals, our DFT code's and VASP's mean charges of an element differed by 0.01 e in the median, and by about 0.3 e at most, in perchlorates, where our DFT code's match a calculation with all the electrons."}, "notes": ["Sites are numbered by element in the order of the structure's list, and are given only where an element's atoms differ by 0.05 e or more.", "A Bader charge is not an oxidation state: in a salt it's usually smaller, and in an alloy it also counts how the atoms share the space.", "Our own script averages the atoms' charges, and gives any maximum of the density on a bond between two like atoms of a non-metal or metalloid to those atoms.", "The values leave out spin–orbit coupling.", "The remaining notes are on the crystal's structure and ground state.", "The gap in r²SCAN is typically 20 to 30% too narrow, by our tests."], "structure": {"cell": {"a": 7.013, "b": 8.667, "c": 4.661, "beta": 100.49}, "sites": [["Hf", "2a", 0, 0, 0], ["Sn", "2a", 0, 0.3931, 0], ["Si", "4c", 0.2111, 0.6812, 0.428], ["O", "2b", 0, 0.6268, 0.5], ["O", "4c", 0.1373, 0.1926, 0.2632], ["O", "4c", 0.1808, 0.8404, 0.2381], ["O", "4c", 0.2081, 0.0447, 0.7575]], "relaxed_in": "r²SCAN", "starting_structure": "a calculated one from the Open Quantum Materials Database"}, "values": {"mean_charges_e": {"Hf": 2.78, "Sn": 1.53, "Si": 3.33, "O": -1.57}, "charges_of_unlike_sites_e": {"O1": -1.7, "O2": -1.55, "O3": -1.55, "O4": -1.54}, "mean_basin_volumes_Å3": {"Hf": 10.3, "Sn": 19.1, "Si": 2.8, "O": 14.9}}, "ground_state": {"method": "r²SCAN", "program": "our DFT code", "energy_above_hull_meV_per_atom": 97, "magnetic_order": "none"}, "run_times": {"this_property": ["Our DFT code, r²SCAN single point with Bader charges (11 atoms, 288 k-points): 30 s on 4 vCPUs (AMD EPYC)."]}}